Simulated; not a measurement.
{"formula": "Na3YSc2S6", "space_group": "C2/m", "property": "effective masses", "method": {"name": "r²SCAN without spin–orbit coupling or phonons, as the bare bands' conductivity masses, averaged over each edge's carriers at 300 K", "program": "The DFT code and BoltzTraP2 26.3.1", "known_error": "In our tests against HSE06 with spin–orbit coupling, r²SCAN's mean masses were 8% off for the electrons of 12 semiconductors and 13% off for the holes of nine, which were mostly too light."}, "notes": ["A carrier's mass is the harmonic mean over directions.", "The distance to the next band is the least at one k-point, among the states within 0.1 eV of the edge.", "Coordinates of k are in the reciprocal axes of the conventional cell.", "The remaining notes are on the crystal's structure and ground state.", "The gap in r²SCAN is typically 20 to 30% too narrow, by our tests."], "structure": {"cell": {"a": 6.64, "b": 11.504, "c": 6.951, "beta": 108.61}, "sites": [["Na", "2a", 0, 0, 0], ["Na", "4g", 0, 0.3347, 0], ["Y", "2d", 0, 0.5, 0.5], ["Sc", "4h", 0, 0.167, 0.5], ["S", "4i", 0.2278, 0, 0.7212], ["S", "8j", 0.2467, 0.327, 0.7205]], "relaxed_in": "r²SCAN", "starting_structure": "a calculated one from the Alexandria database"}, "values": {"electron_mass_mₑ": 0.73, "electron_masses_by_direction_mₑ": {"along b": 0.61, "at 7° from a": 0.66, "at 7° from the normal to the ab plane": 1.0}, "electron_density_of_states_mass_mₑ": 1.6, "effective_density_of_conduction_states_at_300_K_per_cm3": 5.1e+19, "conduction_bottom_at": "zone-boundary point k = (0, 1, 0)", "distance_to_the_next_conduction_band_eV": 0.24, "hole_mass_mₑ": 0.83, "hole_masses_by_direction_mₑ": {"along a": 0.58, "along b": 0.58, "normal to the ab plane": 5.2}, "hole_density_of_states_mass_mₑ": 1.7, "effective_density_of_valence_states_at_300_K_per_cm3": 5.6e+19, "valence_top_at": "Γ", "distance_to_the_next_valence_band_eV": 0.0}, "ground_state": {"method": "r²SCAN", "program": "dft", "energy_above_hull_meV_per_atom": 8, "magnetic_order": "none"}, "notes_on_the_results": {"notes": ["Two bands meet at the valence top, to within 5 meV."]}, "run_times": {"this_property": ["r²SCAN single point with band energies, 5 runs (12 atoms, 36 k-points): from 7 s (bands at 75 k-points) to 22 s (bands at 320 k-points) on 16 vCPUs (Intel Xeon), summing to 67 s.", "r²SCAN single point with band energies (12 atoms, 36 k-points, bands at 5 k-points): 11 s on 4 vCPUs (Intel Xeon).", "BoltzTraP2, band interpolation and Boltzmann transport (12 atoms, 6 bands, 599 irreducible k-points): 29 s on 4 vCPUs (AMD EPYC).", "Together these used 21 vCPU-minutes."]}}